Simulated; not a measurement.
{"formula": "Ta4NbW5", "space_group": "P4/mmm", "property": "optical response and colour of a metal", "method": {"name": "r²SCAN", "program": "dft", "known_error": "In our tests on 21 metals, its reflectance near 633 nm missed the measured one by 4 percentage points in the median, but by 19 to 28 in copper, TiN and AuAl₂, and in an earlier test by 38 in VN."}, "notes": ["The spectrum is that of independent particles, without local fields or spin–orbit coupling. The free electrons' damping isn't calculated, but taken as 0.1 eV. The transitions between bands are smeared by 0.1 eV, and their lifetimes, which would smooth peaks and dips, are left out.", "A reflectance is a flat surface's at normal incidence, and the colour is that of its mirror reflection in daylight. They and ε are means over polarisations. The film is free-standing and has that mean ε, and the sunlight is AM1.5G. The sphere is far smaller than the wavelength, and a value for a range is a mean over photon energy.", "The lowest plasmon is taken as the first energy at which ε₁ rises through zero with an ε₂ under 2, or under 5 if that zero is sharp."], "structure": {"cell": {"a": 3.224, "c": 16.174}, "sites": [["Ta", "2g", 0, 0, 0.2002], ["Ta", "2g", 0, 0, 0.4], ["Nb", "1a", 0, 0, 0], ["W", "1d", 0.5, 0.5, 0.5], ["W", "2h", 0.5, 0.5, 0.0998], ["W", "2h", 0.5, 0.5, 0.3]], "relaxed_in": "r²SCAN", "starting_structure": "a calculated one from the Alexandria database"}, "values": {"unscreened_plasma_energy_of_free_electrons_eV": 7.72, "least_unscreened_plasma_energy_over_polarisations_eV": 7.33, "polarisation_of_plasmon_and_onset": "none, as they are those of the mean ε", "lowest_plasmon_eV": null, "interband_onset_eV": null, "reflectance_percent": {"450 nm": 50, "550 nm": 48, "633 nm": 55, "650 nm": 57}, "permittivity_at_633_nm": {"ε1": -3.6, "ε2": 16}, "interband_ε2": {"0.5 eV": 22, "0.75 eV": 20, "1 eV": 21, "1.25 eV": 21, "1.5 eV": 22, "2 eV": 15, "3 eV": 18, "5 eV": 23}, "plasmonic_quality_−ε1/ε2_at_633_nm": 0.23, "colour_CIELAB": {"L*": 76, "a*": 4, "b*": 0, "C*": 4}, "sunlight_absorbed_by_an_opaque_piece_percent": 35, "daylight_through_a_10_nm_film_percent": 27, "width_of_hyperbolic_range_eV": 0.0, "absorption_of_a_small_sphere_in_water_um2_per_um3": {"400 to 700 nm": 14, "700 to 1350 nm": 4.5}, "mean_interband_ε2_from_800_to_2500_nm": 21}, "ground_state": {"method": "r²SCAN", "program": "dft", "energy_above_hull_meV_per_atom": 16, "magnetic_order": "none"}, "notes_on_the_results": {"notes": ["The free electrons' plasma energy is 7.72 eV (7.9 across c and 7.3 along c). The mean ε₁ first rises through zero at 2.15 eV, but with an ε₂ of 16 that is too damped to count as a plasmon. The mean ε has no plasmon up to 24 eV.", "Up to 8 eV, the mean ε₂ of the transitions between bands has local peaks of 18 at 2.7 eV and 23 at 5.0 eV. It is already over 1 at 0.3 eV, the lowest energy that is looked at, so no onset is given.", "Between 0.5 and 5 eV, a small sphere of it in water absorbs with its most prominent peak at 4.04 eV, where its cross-section for each volume is 27 μm² per μm³ and ε is 2.3 + 13i. The sphere's plasmon needs ε₁ near −3.5 and a small ε₂."]}, "run_times": {"this_property": ["r²SCAN single point with independent-particle optics (10 atoms, 392 k-points, 171 bands, k·p interpolation between the k-points): 2.7 min on 4 vCPUs (AMD EPYC)."]}}